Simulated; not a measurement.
{"formula": "Mn2FeAl", "space_group": "Pmm2", "property": "Bader charges", "method": {"name": "r²SCAN, with Bader's analysis of the density", "program": "our DFT code", "known_error": "In our tests on over 100 crystals, our DFT code's and VASP's mean charges of an element differed by 0.01 e in the median, and by about 0.3 e at most, in perchlorates, where our DFT code's match a calculation with all the electrons."}, "notes": ["Sites are numbered by element in the order of the structure's list, and are given only where an element's atoms differ by 0.05 e or more.", "A Bader charge is not an oxidation state: in a salt it's usually smaller, and in an alloy it also counts how the atoms share the space.", "Our own script averages the atoms' charges, and gives any maximum of the density on a bond between two like atoms of a non-metal or metalloid to those atoms.", "Electrons between the atoms, as in an electride, count as an atom's unless the density has a maximum there.", "The remaining notes are on the crystal's structure and ground state.", "r²SCAN puts the magnetic metals Cr, Fe and Co too low in energy beside many of their compounds, so one that has been made can seem unstable, most of all where that element is among its competing phases.", "r²SCAN can give a metal moments that are too large, or that the real one lacks, and can choose the wrong order.", "r²SCAN's large moments on Mn made several metals' volumes over 5% too large in our tests."], "values": {"mean_charges_e": {"Mn": -0.03, "Fe": -0.97, "Al": 1.04}, "charges_of_unlike_sites_e": {"Mn1": -0.12, "Mn2": 0.05}, "mean_basin_volumes_Å3": {"Mn": 13.7, "Fe": 16.2, "Al": 9.6}}, "structure": {"cell": {"a": 2.898, "b": 3.309, "c": 5.533}, "sites": [["Mn", "1a", 0, 0, 0], ["Mn", "1d", 0.5, 0.5, 0.2423], ["Fe", "1a", 0, 0, 0.5], ["Al", "1d", 0.5, 0.5, 0.7217]], "relaxed_in": "r²SCAN", "starting_structure": "a calculated one from the Alexandria database"}, "ground_state": {"method": "r²SCAN", "program": "our DFT code", "energy_above_hull_meV_per_atom": 42, "magnetic_order": "antiferromagnetic"}, "run_times": {"this_property": ["Our DFT code, r²SCAN single point with Bader charges (8 atoms, 792 k-points, spin-polarised): 37 s on 16 vCPUs (AMD EPYC)."]}}